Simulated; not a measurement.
{"material": "amorphous Ti₀.₉Ta₀.₁O₂.₀₅ on 3C-SiC", "family": "amorphous insulators on silicon, germanium and other cubic channels", "design": {"channel": "3C-SiC", "host": "Ti", "guest": "Ta", "share": 0.1, "nitrogen": 0}, "what": "one cell of amorphous Ti₀.₉Ta₀.₁O₂.₀₅", "formula": "Ta4Ti31O72", "method": "Quenched from the melt with the learned potential PET-MAD, which also gave the vibrations, and relaxed with its cell in r²SCAN (our DFT code). The gap with vibrations is from one snapshot, so its difference from the gap at rest is noisy. A gap is at Γ. It passes over one filled level for every 20 anions, and up to as many empty ones that are spread over fewer than ten atoms. The number of empty levels that are passed over is 2 in r²SCAN, 2 in HSE06, and in dielectric-dependent PBE0 2 at rest and 0 in the snapshot. So those four gaps may not all end on the same level. With no empty level passed over in each, and the same filled ones, the gaps would be 3.48, 4.68, 5.25 and 4.86 eV. Our DFT code is version 0.2.0, and VASP is version 6.6.1, in our patched build r10. PET-MAD gives forces in two ways, as the gradient of its energy and by a quicker direct prediction, which needn't agree with it. This cell was quenched with the gradient, and the glasses in the method's own check against measurements with the direct forces. The optical permittivity is from r²SCAN in VASP.", "check_against_measurements": {"summary": "This method failed its check, against internal photoemission from one group on 12 channels and photoemission from seven groups on silicon. Between channels, a change in the insulator's conduction edge over the channel's valence edge was 0.68 eV off (root mean square), where 0.5 was allowed and predicting no change gives 0.70. A change of insulator was 0.69 eV off for electrons, against 0.64, and 0.87 for holes, against 0.92. Without silica, both were about twice as far off as predicting no change. Against internal photoemission, the conduction edges of insulators other than silica lay 0.5 eV too low on silicon, on average, and 0.5 eV too high on germanium. Barriers for holes were 0.7 eV too high on average, and Al₂O₃'s and HfO₂'s on silicon 0.9 to 2.3 eV too high. Nine of the alloy channels weren't compared, SiGe among them. The channel's gap, which the barrier for electrons subtracts, is unchecked, as are the density, the permittivity and the bonds.", "properties": {}}, "caveats": ["By our own rule, a cell is partly crystallised if its cations' strongest Bragg peak is over half a perfect crystal's. Glassy ones have 0.15 to 0.4 of it, and some lie between.", "The hybrid's gaps of these glasses can miss those of real films by about 2 eV either way. Silica's is 9.9 eV against a measured 8.9 (Afanas'ev and Stesmans, 2000)."], "quench_ps": 13.8, "partly_crystallised": false, "density_g_cm3": 3.531, "optical_permittivity_zz": 4.351, "gap_ev": {"r2scan": 3.576, "hse06": 4.779, "dielectric_dependent_pbe0": 5.352, "dielectric_dependent_pbe0_with_vibrations": 4.855}, "cations": {"Ta": {"anions_around": 5.5, "median_bond_angstrom": 1.972}, "Ti": {"anions_around": 5.097, "median_bond_angstrom": 1.895}}, "largest_force_left_ev_angstrom": 0.045, "structure_from_learned_potential": {"lattice_angstrom": [[11.72, 0.0, 0.0], [0.0, 11.72, 0.0], [0.0, 0.0, 11.72]], "sites_fractional": [["Ti", 0.8319, 0.5106, 0.0582], ["Ti", 0.2739, 0.0849, 0.1681], ["Ta", 0.1099, 0.8674, 0.0232], ["O", 0.1205, 0.5858, 0.2851], ["O", 0.7503, 0.8463, 0.0752], ["Ti", 0.1026, 0.2513, 0.3317], ["O", 0.6551, 0.0204, 0.9777], ["Ti", 0.9969, 0.6838, 0.2467], ["O", 0.9886, 0.1905, 0.0086], ["O", 0.9506, 0.4911, 0.9746], ["O", 0.703, 0.2868, 0.7709], ["O", 0.9606, 0.5757, 0.775], ["O", 0.4489, 0.0994, 0.4477], ["O", 0.4274, 0.0936, 0.0711], ["O", 0.5368, 0.2685, 0.9455], ["O", 0.5548, 0.4154, 0.1389], ["O", 0.8923, 0.5909, 0.1854], ["O", 0.2432, 0.9277, 0.686], ["O", 0.9512, 0.9395, 0.985], ["Ti", 0.6188, 0.6121, 0.3582], ["O", 0.4034, 0.6219, 0.6972], ["Ti", 0.6805, 0.8932, 0.6684], ["O", 0.5091, 0.8483, 0.0823], ["O", 0.2583, 0.2157, 0.0641], ["O", 0.1417, 0.5495, 0.0469], ["Ti", 0.8409, 0.7446, 0.4792], ["Ti", 0.5603, 0.3338, 0.8009], ["Ti", 0.6509, 0.5727, 0.8858], ["O", 0.4018, 0.6671, 0.1248], ["Ta", 0.5, 0.9573, 0.3805], ["Ti", 0.7804, 0.1559, 0.7343], ["O", 0.6417, 0.1842, 0.1318], ["O", 0.0626, 0.2239, 0.4769], ["O", 0.455, 0.5682, 0.3308], ["O", 0.637, 0.2346, 0.5232], ["O", 0.6204, 0.6322, 0.1952], ["Ti", 0.9467, 0.2702, 0.1359], ["O", 0.3438, 0.6201, 0.9138], ["O", 0.1889, 0.3886, 0.3641], ["Ti", 0.7797, 0.9361, 0.9452], ["Ti", 0.0685, 0.5843, 0.9003], ["O", 0.9624, 0.7508, 0.3796], ["O", 0.2757, 0.8273, 0.0529], ["O", 0.8439, 0.0796, 0.8589], ["Ti", 0.1711, 0.5253, 0.4293], ["Ti", 0.9974, 0.0745, 0.9101], ["O", 0.2841, 0.7493, 0.3112], ["Ti", 0.6771, 0.3864, 0.5304], ["O", 0.1599, 0.9988, 0.1247], ["O", 0.3946, 0.848, 0.5065], ["Ti", 0.6404, 0.7415, 0.0824], ["O", 0.7251, 0.7223, 0.3835], ["O", 0.0698, 0.3554, 0.1807], ["O", 0.1435, 0.9873, 0.904], ["O", 0.6061, 0.9675, 0.5036], ["Ti", 0.3704, 0.2142, 0.9657], ["Ti", 0.387, 0.7077, 0.429], ["O", 0.6755, 0.476, 0.3999], ["O", 0.4533, 0.0182, 0.6692], ["O", 0.5937, 0.9999, 0.2597], ["O", 0.0428, 0.7939, 0.1498], ["O", 0.6727, 0.0568, 0.6854], ["O", 0.3639, 0.9696, 0.256], ["Ti", 0.0423, 0.2176, 0.6306], ["O", 0.7404, 0.8685, 0.8155], ["Ti", 0.3256, 0.2735, 0.7171], ["Ti", 0.5741, 0.0474, 0.1073], ["O", 0.3231, 0.4477, 0.1665], ["O", 0.3207, 0.1328, 0.8424], ["O", 0.4808, 0.2423, 0.6944], ["O", 0.816, 0.4052, 0.5962], ["O", 0.1784, 0.5275, 0.8108], ["Ti", 0.2065, 0.0488, 0.7651], ["O", 0.5774, 0.4562, 0.6215], ["Ti", 0.1733, 0.4762, 0.171], ["Ta", 0.9412, 0.4988, 0.6388], ["O", 0.0519, 0.1076, 0.7624], ["Ti", 0.452, 0.5323, 0.1829], ["O", 0.0891, 0.7403, 0.9238], ["Ti", 0.5479, 0.6175, 0.6514], ["O", 0.8093, 0.3547, 0.1238], ["O", 0.965, 0.1909, 0.2614], ["O", 0.3097, 0.4113, 0.6611], ["O", 0.7997, 0.8543, 0.5828], ["Ti", 0.4008, 0.8818, 0.6712], ["O", 0.4922, 0.7973, 0.3171], ["O", 0.8889, 0.1711, 0.6324], ["Ti", 0.3322, 0.5109, 0.7928], ["O", 0.5583, 0.6904, 0.9473], ["O", 0.8594, 0.6214, 0.5629], ["O", 0.5383, 0.6553, 0.499], ["O", 0.344, 0.3483, 0.8615], ["O", 0.2158, 0.1593, 0.2909], ["O", 0.0572, 0.5223, 0.5283], ["O", 0.5201, 0.4841, 0.8354], ["Ta", 0.4017, 0.7566, 0.9618], ["O", 0.6815, 0.6183, 0.7465], ["O", 0.0246, 0.3573, 0.6831], ["Ti", 0.6457, 0.3244, 0.0645], ["O", 0.7523, 0.6378, 0.9987], ["O", 0.3957, 0.8454, 0.8334], ["O", 0.2113, 0.1806, 0.6562], ["Ti", 0.5475, 0.1136, 0.5683], ["O", 0.5562, 0.7989, 0.6721], ["O", 0.7075, 0.4345, 0.9535], ["Ti", 0.3701, 0.8135, 0.2063], ["O", 0.2852, 0.6078, 0.4888]]}, "structure_after_r2scan": {"lattice_angstrom": [[11.778, 0.093, -0.188], [0.093, 11.366, 0.149], [-0.188, 0.149, 11.809]], "sites_fractional": [["Ti", 0.8348, 0.5219, 0.0729], ["Ti", 0.2809, 0.0954, 0.1639], ["Ta", 0.1046, 0.874, 0.0308], ["O", 0.1208, 0.5965, 0.2605], ["O", 0.7258, 0.8908, 0.0771], ["Ti", 0.0988, 0.2455, 0.3234], ["O", 0.6351, 0.0303, 0.9358], ["Ti", 0.9978, 0.692, 0.2564], ["O", 0.984, 0.1989, 0.9911], ["O", 0.9516, 0.5087, 0.9918], ["O", 0.6857, 0.2875, 0.7782], ["O", 0.9673, 0.5656, 0.7834], ["O", 0.468, 0.1154, 0.4302], ["O", 0.4383, 0.0876, 0.0586], ["O", 0.5295, 0.2882, 0.942], ["O", 0.5632, 0.4114, 0.1465], ["O", 0.8852, 0.601, 0.2003], ["O", 0.2334, 0.9088, 0.6995], ["O", 0.9431, 0.9438, 0.9778], ["Ti", 0.6226, 0.6186, 0.3701], ["O", 0.3884, 0.6295, 0.6941], ["Ti", 0.6783, 0.8826, 0.668], ["O", 0.5088, 0.8583, 0.084], ["O", 0.2757, 0.2287, 0.057], ["O", 0.16, 0.523, 0.0377], ["Ti", 0.8484, 0.7498, 0.485], ["Ti", 0.5453, 0.3463, 0.7834], ["Ti", 0.6588, 0.5883, 0.889], ["O", 0.4082, 0.6712, 0.1356], ["Ta", 0.5158, 0.9685, 0.3609], ["Ti", 0.7608, 0.1661, 0.7037], ["O", 0.6599, 0.1725, 0.1057], ["O", 0.0577, 0.2225, 0.4688], ["O", 0.4673, 0.5651, 0.3366], ["O", 0.6587, 0.2242, 0.5542], ["O", 0.6302, 0.6446, 0.2056], ["Ti", 0.9478, 0.2666, 0.1257], ["O", 0.3481, 0.6235, 0.9282], ["O", 0.1767, 0.3891, 0.3561], ["Ti", 0.7703, 0.9506, 0.9279], ["Ti", 0.079, 0.5807, 0.9113], ["O", 0.9668, 0.759, 0.3898], ["O", 0.2736, 0.8301, 0.0584], ["O", 0.8329, 0.0862, 0.8383], ["Ti", 0.2001, 0.4629, 0.4899], ["Ti", 0.985, 0.0783, 0.8961], ["O", 0.2809, 0.753, 0.3145], ["Ti", 0.681, 0.3855, 0.5462], ["O", 0.1659, 0.0079, 0.1257], ["O", 0.3677, 0.8217, 0.5261], ["Ti", 0.6472, 0.7497, 0.0884], ["O", 0.7242, 0.7344, 0.3964], ["O", 0.0664, 0.3525, 0.1784], ["O", 0.137, 0.9945, 0.9107], ["O", 0.5984, 0.9556, 0.5048], ["Ti", 0.384, 0.2072, 0.9599], ["Ti", 0.3841, 0.6987, 0.4356], ["O", 0.6827, 0.4771, 0.4157], ["O", 0.4318, 0.0173, 0.6491], ["O", 0.6132, 0.0029, 0.2519], ["O", 0.0326, 0.8102, 0.156], ["O", 0.6604, 0.0446, 0.6881], ["O", 0.3748, 0.9782, 0.2534], ["Ti", 0.0338, 0.201, 0.6206], ["O", 0.7406, 0.8561, 0.8168], ["Ti", 0.3213, 0.2577, 0.6972], ["Ti", 0.5929, 0.0285, 0.0826], ["O", 0.329, 0.444, 0.1883], ["O", 0.3169, 0.1356, 0.8352], ["O", 0.4748, 0.2364, 0.6763], ["O", 0.8137, 0.4015, 0.6208], ["O", 0.1847, 0.5334, 0.8065], ["Ti", 0.1998, 0.0384, 0.7687], ["O", 0.5703, 0.4465, 0.633], ["Ti", 0.1762, 0.4737, 0.183], ["Ta", 0.9496, 0.4942, 0.6478], ["O", 0.0424, 0.0869, 0.7487], ["Ti", 0.4561, 0.5257, 0.1918], ["O", 0.0918, 0.7395, 0.9379], ["Ti", 0.5423, 0.618, 0.665], ["O", 0.8128, 0.3568, 0.1249], ["O", 0.9704, 0.1751, 0.2468], ["O", 0.2783, 0.3755, 0.5998], ["O", 0.8033, 0.8555, 0.5912], ["Ti", 0.3883, 0.8717, 0.6727], ["O", 0.4897, 0.8002, 0.3306], ["O", 0.8804, 0.1607, 0.6178], ["Ti", 0.3363, 0.5315, 0.8071], ["O", 0.5591, 0.6952, 0.9589], ["O", 0.8659, 0.6165, 0.5642], ["O", 0.5392, 0.65, 0.5105], ["O", 0.3586, 0.3583, 0.8185], ["O", 0.2235, 0.165, 0.2858], ["O", 0.068, 0.5159, 0.5445], ["O", 0.5239, 0.508, 0.8281], ["Ta", 0.4042, 0.7692, 0.9731], ["O", 0.6861, 0.624, 0.745], ["O", 0.0236, 0.3382, 0.6857], ["Ti", 0.6482, 0.326, 0.059], ["O", 0.7574, 0.6606, 0.0058], ["O", 0.3983, 0.8545, 0.8417], ["O", 0.2037, 0.1591, 0.6495], ["Ti", 0.5393, 0.1055, 0.5682], ["O", 0.5472, 0.795, 0.6811], ["O", 0.7095, 0.4499, 0.961], ["Ti", 0.3653, 0.8128, 0.213], ["O", 0.2876, 0.5876, 0.4791]]}, "run_times": ["r²SCAN and HSE06 on the channel's crystal in our DFT code (8 atoms): 9 s on 16 vCPUs (AMD EPYC).", "melt and quench of the insulator on the channel with PET-MAD, 10 runs (223 atoms): 997 to 1,566 s each on 16 vCPUs (AMD EPYC).", "r²SCAN relaxation of the stack in our DFT code, 10 runs (223 atoms): 103 to 245 s each on 16 vCPUs (AMD EPYC, Intel Xeon).", "melt, quench and vibrations of the glass with PET-MAD, on its energy's gradient, 6 runs (107 atoms): 3,656 to 4,447 s each on 4 vCPUs (AMD EPYC).", "r²SCAN relaxation of the glass in our DFT code, 6 runs (107 atoms): 217 to 1,549 s each on 16 vCPUs (AMD EPYC, Intel Xeon).", "levels of the glass in our DFT code, once with HSE06 and twice with dielectric-dependent PBE0, 6 runs (107 atoms): 373 to 1,463 s each on 16 vCPUs (AMD EPYC, Intel Xeon)."]}